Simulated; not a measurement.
{"formula": "CaScP", "space_group": "I4/mmm", "property": "electric field gradients and quadrupole couplings", "method": {"name": "r²SCAN", "program": "dft", "known_error": "In our tests on 74 crystals, none a known magnet or with a U, 83 quadrupole couplings lay typically 10% from the measured ones, but small ones can be far off, and in four salts with nearly degenerate d orbitals Fe's Mössbauer splittings were mostly 1.6 to 3 times too large."}, "notes": ["The gradients are for atoms at rest. Vzz is the tensor's principal value of largest size. A coupling is the size of eQVzz/h, for the isotope's tabulated quadrupole moment Q (Stone, IAEA, INDC(NDS)-0833, 2021).", "The gradients are those of the magnetic state, whose order, uneven filling of the orbitals or slight distortion can give a site a gradient or an asymmetry that the structure's symmetry forbids. Where it makes a site's atoms differ, the largest is given. An NQR line leaves out the hyperfine field of that order, which would split it.", "The remaining notes are on the crystal's structure and ground state.", "r²SCAN can give a metal moments that are too large, or that the real one lacks, and can choose the wrong order."], "caution": "Some of these results are doubtful; see the notes after them.", "structure": {"cell": {"a": 4.232, "c": 14.983}, "sites": [["Ca", "4e", 0, 0, 0.1767], ["Sc", "4c", 0, 0.5, 0], ["P", "4e", 0, 0, 0.375]], "relaxed_in": "r²SCAN", "starting_structure": "a calculated one from the Alexandria database"}, "values": {"sites": {"Ca": {"Vzz_1e21_V_per_m2": -2.24, "asymmetry": 0.0, "isotope": "43Ca", "quadrupole_coupling_size_MHz": 2.21, "highest_NQR_line_MHz": 0.473}, "Sc": {"Vzz_1e21_V_per_m2": -3.55, "asymmetry": 0.56, "Vzz_axis": "at right angles to c", "isotope": "45Sc", "quadrupole_coupling_size_MHz": 18.9, "highest_NQR_line_MHz": 3.92}, "P": {"Vzz_1e21_V_per_m2": -0.63, "asymmetry": 0.0}}}, "ground_state": {"method": "r²SCAN", "program": "dft", "energy_above_hull_meV_per_atom": 55, "magnetic_order": "ferromagnetic", "kind_of_order_is_decided_in_this_method": false}, "notes_on_the_results": {"notes": ["At Ca and P, a coarser mesh of k-points may change the gradient by up to a quarter, or by 0.04 × 10²¹ V/m² where it is small.", "The remaining notes are on the crystal's structure and ground state.", "The magnetic order is undecided, since the lowest states are too close to rank with confidence."]}, "run_times": {"this_property": ["r²SCAN single point with electric field gradients, 2 runs (6 atoms, spin-polarised): 18 s (1,728 k-points) and 34 s (3,087 k-points) on 16 vCPUs."]}}